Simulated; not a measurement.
{"formula": "TaNbGe4", "space_group": "C2/m", "property": "plasma frequency and Fermi velocity", "method": {"name": "r²SCAN", "program": "The DFT code and BoltzTraP2 26.3.1", "known_error": "In our tests on 28 metals, its plasma frequencies missed the measured ones by 13% in the median and were mostly too high, most of all in the magnets Fe and FeSn, at 1.7 and 2.6 times the measured."}, "notes": ["BoltzTraP2 interpolated the bands from 573 irreducible k-points. The sums over the Fermi surface are at 300 K, without spin–orbit coupling. The plasma frequency is Drude's, unscreened. All electrons are taken to have one mean free path λ, which isn't calculated. Correlations that make electrons heavier are left out."], "structure": {"cell": {"a": 9.132, "b": 3.382, "c": 6.765, "beta": 111.74}, "sites": [["Ta", "2a", 0, 0, 0], ["Nb", "2c", 0, 0, 0.5], ["Ge", "4i", 0.3361, 0, 0.1683], ["Ge", "4i", 0.3363, 0, 0.6679]], "relaxed_in": "r²SCAN", "starting_structure": "a calculated one from the Alexandria database"}, "values": {"plasma_frequency_eV": 5.47, "rms_fermi_velocity_1e5_m_per_s": 8.21, "resistivity_times_mean_free_path_1e-16_ohm_m2": 14.2, "lowest_plasma_frequency_eV": 4.39, "highest_plasma_frequency_eV": 5.96, "resistivity_times_mean_free_path_along_best_axis_1e-16_ohm_m2": 12.2, "resistivity_times_mean_free_path_along_worst_axis_1e-16_ohm_m2": 19.5}, "ground_state": {"method": "r²SCAN", "program": "dft", "energy_above_hull_meV_per_atom": 81, "magnetic_order": "none"}, "notes_on_the_results": {"notes": ["The plasma frequency is 5.96 eV along b, 5.91 along c and 4.39 normal to the bc plane, with a root mean square of 5.47. On their own k-mesh, these sums have 0.27 states per eV and atom at the Fermi level.", "The resistivity times λ is 12.2 × 10⁻¹⁶ Ω m² along b, 12.9 along c and 19.5 normal to the bc plane, with a harmonic mean of 14.2."]}, "run_times": {"this_property": ["r²SCAN single point with band energies (6 atoms, 480 k-points, bands at 224 k-points): 16 s on 4 vCPUs (AMD EPYC).", "r²SCAN single point with band energies, 2 runs (6 atoms, 480 k-points): 9 s (bands at 573 k-points) and 10 s (bands at 320 k-points) on 16 vCPUs (AMD EPYC).", "BoltzTraP2, band interpolation and Boltzmann transport, 2 runs (6 atoms, 4 bands): 11 s (224 irreducible k-points) and 11 s (573 irreducible k-points) on 4 vCPUs (Intel Xeon).", "Together these used 7.6 vCPU-minutes."]}}